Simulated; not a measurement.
{"formula": "BaCa(SO4)2", "space_group": "P-3m1", "property": "orbital make-up of the electronic states", "method": {"name": "r²SCAN, with Löwdin's projections of the states", "program": "our DFT code", "known_error": "In our tests on 61 crystals, our DFT code and VASP agreed within 0.05 eV on a centre and 1 point on a share nine times in ten, but another choice of orbitals often changes a share by 10 to 60% of itself, and typically moves a centre by 0.1 eV, or by 0.3 for an early metal's d and 0.7 for a metal's p."}, "notes": ["Our DFT code projects the states on free atoms' orbitals, made orthogonal by Löwdin's method, and our own script averages over energy, so counts and shares are approximate.", "A shell's centre is the mean energy of the middle 80% of its filled states, over all its element's atoms, and its marks are the means around their 10% and 90% points. Its count includes its share of the bonds, so a formally empty shell has one too.", "What a shell has below the lowest energy that is counted, as in the 2s bands of N, O and F, is left out, so its count can be short.", "Energies are from the valence-band top, and states are counted down to −12 eV, or −17 for Ba 5p. A shell may have gaps between its marks, so its centre is a mean and needn't be a level. Weight in a distant band can pull a mark far out, and the centre too.", "The shares of the highest filled and the lowest empty state are means over any states that are degenerate with them. Those within 0.3 eV can differ, since a flatter band nearby can outweigh that state.", "The empty d shells of Ba and Ca are projected on for the shares, and not for the counts.", "The d shells of Ba and Ca are wide enough to take in part of the neighbours' states, so their weight in the filled states can be too high.", "These states are calculated without spin–orbit coupling, which would split Ba 5p.", "The remaining notes are on the crystal's structure and ground state.", "The gap in r²SCAN is typically 20 to 30% too narrow, by our tests."], "caution": "Some of these results are doubtful; see the notes after them.", "values": {"filled_shells": {"Ba 5p": {"electrons_per_atom": 6.0, "centre_eV": -10.29, "lower_mark_eV": -10.5, "upper_mark_eV": -9.2}, "S 3p": {"electrons_per_atom": 1.2, "centre_eV": -5.97, "lower_mark_eV": -6.4, "upper_mark_eV": -4.1}, "O 2p": {"electrons_per_atom": 5.0, "centre_eV": -2.68, "lower_mark_eV": -6.6, "upper_mark_eV": -0.4}}, "shares_within_0.3_eV_of_the_valence_band_top_percent": {"O 2p": 98, "the rest": 1}, "shares_within_0.3_eV_of_the_conduction_band_bottom_percent": {"Ca 3d": 30, "Ba 5d": 8, "S 3p": 3, "O 2p": 1, "the rest": 58}, "shares_of_the_highest_filled_state_percent": {"O 2p": 100}, "shares_of_the_lowest_empty_state_percent": {"Ca 3d": 27, "Ba 5d": 8, "S 3p": 3, "the rest": 62}}, "structure": {"cell": {"a": 5.333, "c": 7.754}, "sites": [["Ba", "1a", 0, 0, 0], ["Ca", "1b", 0, 0, 0.5], ["S", "2d", "1/3", "2/3", 0.2331], ["O", "2d", "1/3", "2/3", 0.0427], ["O", "6i", 0.1823, 0.8177, 0.2961]], "relaxed_in": "r²SCAN", "starting_structure": "a calculated one from the Alexandria database"}, "ground_state": {"method": "r²SCAN", "program": "our DFT code", "energy_above_hull_meV_per_atom": 37, "magnetic_order": "none"}, "notes_on_the_results": {"notes": ["The highest energy at which Ba 5p holds most of the states is −10.22 eV, and the next band begins 1.00 eV above that.", "The rest of the states lies in shells that aren't named, such as most elements' outer s, or in no orbital, as between the atoms. At the conduction-band bottom it is so large that the named shells are a poor description. Most metals' empty p shells aren't projected on, so their neighbours' counts and shares take in part of that weight."]}, "run_times": {"this_property": ["Our DFT code, r²SCAN single point with density of states, 2 runs (12 atoms, 144 k-points, 1,008-point k-mesh for the density of states): 10 s each on 16 vCPUs (AMD EPYC).", "Of these, the runs added for the analysis of the shells (methods run: r²SCAN) used 2.7 vCPU-minutes.", "Of these, the runs added for the analysis of the band edges (methods run: r²SCAN) used 2.7 vCPU-minutes.", "A calculation may also rest on runs that weren't added for it."]}}